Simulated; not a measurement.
{"formula": "InSnF3", "space_group": "Cmcm", "property": "relaxed structure and formation energy", "method": {"name": "r²SCAN+rVV10", "program": "dft", "known_error": "On layered crystals in our tests, it missed measured formation enthalpies by 0.08 eV per atom and volumes by 1.9% on average; but in 131 F-rich crystals, r²SCAN+rVV10, mostly without a U, made every volume smaller than the measured one, by 6% on average. Its competing phases and elements may have used any of our builds. Put on one zero, their energies agreed within 0.13 meV per atom in nine of ten, but about one magnetic run in fifty ended in another state."}, "notes": ["The values with spin–orbit coupling rest on a further run, with no atom moved. All the others leave it out.", "The hull is built from a list of measured and predicted phases of these elements, in the same method. Most of those were relaxed by a learned potential and then loosely by DFT, which in a few left the potential's cell as it was.", "A label such as F1 counts that element's sites, in the structure's order.", "The formation energy is relative to fcc In, grey Sn and F₂ molecules.", "Our list of phases has no other structure of this formula, so none was compared.", "The gap of a halide in r²SCAN+rVV10 is typically 25 to 35% too narrow, by our tests."], "values": {"formation_energy_eV_per_atom": -2.166, "energy_above_hull_meV_per_atom": 106, "cohesive_energy_eV_per_atom": 3.92, "band_gap_eV": 1.8, "gap_is_direct": false, "least_direct_gap_eV": 1.99, "density_g_per_cm3": 5.22, "volume_Å3_per_atom": 18.5, "magnetic_order": "none", "formation_energy_with_spin_orbit_eV_per_atom": -2.157, "band_gap_with_spin_orbit_eV": 1.8, "least_direct_gap_with_spin_orbit_eV": 1.98, "dimensions_of_bonding": 2, "is_polar": false, "nearest_neighbours_Å": {"Sn–F": 2.07, "In–F": 2.49}, "neighbours": {"In": "6 F (2 at 2.49 and 4 at 2.75 Å) [2 more F at 3.13 Å]", "Sn": "4 F (2 at 2.07 and 2 at 2.23 Å) [SnF₄, all to one side, with angles of 80, 81 and 153°]", "F1": "2 Sn at 2.23 Å (153° apart)", "F2": "1 Sn at 2.07 Å and 3 In (1 at 2.49 and 2 at 2.75 Å)"}, "shortest_distances_of_other_pairs_Å": {"In–Sn": 3.66, "Sn–Sn": 3.67}, "lowest_mixture_of_other_formulas": [{"formula": "InF3", "space_group": "Pnma", "share_of_atoms": 0.8, "formation_energy_eV_per_atom": -2.841, "structure_is_by_analogy": true}, {"formula": "Sn", "share_of_atoms": 0.2}], "energy_above_that_mixture_meV_per_atom": 106}, "structure": {"cell": {"a": 4.329, "b": 14.129, "c": 6.049}, "sites": [["In", "4c", 0, 0.1669, 0.25], ["Sn", "4c", 0, 0.4262, 0.25], ["F", "4c", 0, 0.8889, 0.25], ["F", "8f", 0, 0.315, 0.0282]], "relaxed_in": "r²SCAN+rVV10", "before_relaxation": {"source": "a calculated one from the Alexandria database", "space_group": "Cmcm", "cell": {"a": 4.483, "b": 14.997, "c": 6.35}, "sites": [["In", "4c", 0, 0.1759, 0.25], ["Sn", "4c", 0, 0.4297, 0.25], ["F", "4c", 0, 0.9058, 0.25], ["F", "8f", 0, 0.3253, 0.0298]]}}, "notes_on_the_results": {"notes": ["DFT reaches this structure both by itself and after a learned potential has taken the relaxation's first steps. No distortion of lower symmetry was looked for, except any that an order of spins or orbitals brings, so the crystal may be unstable against one.", "Through its 6 F, In shares edges with 6 In and 1 Sn, and corners with 4 Sn. Through its 4 F, Sn shares an edge with 1 In, and corners with 4 In and 2 Sn (Sn–F–Sn 153°).", "The strongest bonds, judged by their lengths, form layers, and the shortest contact between those is Sn–Sn at 3.67 Å.", "The InF₃ in the mixture lies 9 meV per atom below a measured form, which is in space group R-3c (COD 1535574).", "No moments survive from a start with parallel spins.", "The band gap is indirect, from a point near k = (0.35, 0, 0) to Γ. The least direct gap lies at a point near k = (0, 0.42, 0). Here k is in the reciprocal axes of the conventional cell."]}, "run_times": {"relaxation_and_ground_state": ["The learned potential PET-MAD, first guess at the structure, which DFT may not use (10 atoms): 16 s on 4 vCPUs (AMD EPYC).", "r²SCAN+rVV10 single point, 3 runs (10 atoms): from 6 s (36 k-points) to 12 s (48 k-points, spin-polarised) on 4 vCPUs (AMD EPYC), summing to 29 s.", "r²SCAN+rVV10 relaxation, 3 runs (10 atoms): from 13 s (36 k-points, 6 steps) to 21 s (48 k-points, 9 steps) on 4 vCPUs (AMD EPYC), summing to 47 s.", "r²SCAN+rVV10 relaxation (10 atoms, 216 k-points, 3 steps): 7 s on 16 vCPUs (AMD EPYC).", "r²SCAN+rVV10 single point with band energies (10 atoms, 48 k-points, bands at 83 k-points): 6 s on 16 vCPUs (AMD EPYC).", "r²SCAN+rVV10 single point with band energies, 2 runs (10 atoms, 48 k-points): 6 s (bands at 7 k-points) and 9 s (bands at 29 k-points) on 4 vCPUs (AMD EPYC).", "r²SCAN+rVV10+SOC single point with band energies (10 atoms, 36 k-points, bands at 13 k-points): 8 s on 16 vCPUs (AMD EPYC).", "Together these used 13 vCPU-minutes."]}}